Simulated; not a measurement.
{"formula": "Ba3Ru2O7", "space_group": "I4/mmm", "property": "magnetic moments under pressure", "method": {"name": "r²SCAN, from cells of slightly less and more volume with the shape and atoms relaxed, at 0 K", "program": "dft", "known_error": "In our tests of r²SCAN on three strongly magnetic metals, the net moment's fall with pressure was within 12% of the measured one in two of them, but three times too small in YFe₂, and in 29 crystals whose d ln m/d ln V was 1 or more, another meta-GGA found no magnetic order in half, and typically differed by a factor of two in the rest."}, "notes": ["The remaining notes are on the crystal's structure and ground state.", "Without a U, r²SCAN can turn an insulating oxide or halide with moments into a metal.", "r²SCAN can give a metal moments that are too large, or that the real one lacks, and can choose the wrong order."], "caution": "Some of these results are doubtful; see the notes after them.", "structure": {"cell": {"a": 4.032, "c": 21.226}, "sites": [["Ba", "2a", 0, 0, 0], ["Ba", "4e", 0, 0, 0.1833], ["Ru", "4e", 0, 0, 0.4051], ["O", "2b", 0, 0, 0.5], ["O", "4e", 0, 0, 0.3112], ["O", "8g", 0, 0.5, 0.095]], "relaxed_in": "r²SCAN", "starting_structure": "a calculated one, made by putting other elements into a structure from the Materials Project or the Crystallography Open Database and relaxing it with the learned potential PET-OMat"}, "values": {"log_moment_slope_with_log_volume": null, "hydrostatic_bulk_modulus_GPa": 134}, "ground_state": {"method": "r²SCAN", "program": "dft", "energy_above_hull_meV_per_atom": 10, "magnetic_order": "ferromagnetic", "kind_of_order_is_decided_in_this_method": false}, "notes_on_the_results": {"notes": ["With 2% less and more volume (steps of 0.02 in ln V), and the shape and atoms relaxed, in the same magnetic order, the pressure changes by +2.89 and −2.47 GPa, which is a bulk modulus of 134 GPa. Each 1% of volume changes a by 0.31% and c by 0.39%.", "The integral of the spin density's size, which is 0.36 μB per atom, changes by −0.18% when squeezed and by +1.47% when stretched. Those make no single slope, as where the spin state changes. The squeezed side alone gives a d ln m/d ln V of 0.09 and the stretched side 0.73, and neither counts as a result.", "The remaining notes are on the crystal's structure and ground state.", "The magnetic order is undecided, since the lowest states are too close to rank with confidence.", "The ground state leaves out spin–orbit coupling, which is strong on Ru, and can change or remove the moments, and with them the order and any gap."]}, "run_times": {"this_property": ["r²SCAN relaxation in a fixed cell, 5 runs (12 atoms, 576 k-points, spin-polarised): from 16 s (2 steps) to 38 s (4 steps) on 16 vCPUs (AMD EPYC), summing to 2.2 min."]}}